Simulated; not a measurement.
{"formula": "InZr5S8", "space_group": "C2/m", "property": "electric field gradients and quadrupole couplings", "method": {"name": "r²SCAN", "program": "dft", "known_error": "In our tests on 74 crystals, 83 quadrupole couplings of various elements lay typically 10% from the measured ones, and within 25% four times in five, though small ones can be far off."}, "notes": ["The gradients are for atoms at rest. Vzz is the tensor's principal value of largest size. A coupling is the size of eQVzz/h, for the isotope's tabulated quadrupole moment Q (Stone, IAEA, INDC(NDS)-0833, 2021). A site's number counts its element's sites in the structure's order.", "Spin–orbit coupling is left out, which can move the gradients at and beside In. In our tests it moved some heavy elements' by next to nothing, and Bi's in Bi₂Se₃ by over half."], "caution": "The crystal's structure or ground state is in some doubt; see the notes after the results.", "values": {"sites": {"In": {"Vzz_1e21_V_per_m2": -5.86, "asymmetry": 0.41, "Vzz_axis": "along b (towards a neighbouring In)", "isotope": "115In", "quadrupole_coupling_size_MHz": 109, "highest_NQR_line_MHz": 18.0}, "Zr1": {"Vzz_1e21_V_per_m2": -3.29, "asymmetry": 0.75, "isotope": "91Zr", "quadrupole_coupling_size_MHz": 14.0, "highest_NQR_line_MHz": 3.86}, "Zr2": {"Vzz_1e21_V_per_m2": -5.04, "asymmetry": 0.17, "isotope": "91Zr", "quadrupole_coupling_size_MHz": 21.5, "highest_NQR_line_MHz": 6.4}, "Zr3": {"Vzz_1e21_V_per_m2": -3.27, "asymmetry": 0.72, "isotope": "91Zr", "quadrupole_coupling_size_MHz": 13.9, "highest_NQR_line_MHz": 3.86}, "S1": {"Vzz_1e21_V_per_m2": -1.62, "asymmetry": 0.06, "isotope": "33S", "quadrupole_coupling_size_MHz": 2.72, "highest_NQR_line_MHz": 1.36}, "S2": {"Vzz_1e21_V_per_m2": -2.55, "asymmetry": 0.16, "isotope": "33S", "quadrupole_coupling_size_MHz": 4.28, "highest_NQR_line_MHz": 2.15}, "S3": {"Vzz_1e21_V_per_m2": 1.88, "asymmetry": 0.68, "isotope": "33S", "quadrupole_coupling_size_MHz": 3.15, "highest_NQR_line_MHz": 1.69}, "S4": {"Vzz_1e21_V_per_m2": 0.55, "asymmetry": 0.1, "isotope": "33S", "quadrupole_coupling_size_MHz": 0.918, "highest_NQR_line_MHz": 0.46}}}, "structure": {"cell": {"a": 18.673, "b": 3.615, "c": 9.448, "beta": 104.11}, "sites": [["In", "2a", 0, 0, 0], ["Zr", "2d", 0, 0.5, 0.5], ["Zr", "4i", 0.1653, 0, 0.4912], ["Zr", "4i", 0.2062, 0, 0.8486], ["S", "4i", 0.076, 0, 0.6647], ["S", "4i", 0.2594, 0, 0.3288], ["S", "4i", 0.339, 0, 0.0017], ["S", "4i", 0.4114, 0, 0.6723]], "relaxed_in": "r²SCAN", "starting_structure": "a guess, made by putting other elements into another crystal's structure, and relaxing or resizing it with learned potentials"}, "ground_state": {"method": "r²SCAN", "program": "dft", "energy_above_hull_meV_per_atom": 59, "magnetic_order": "none", "kind_of_order_is_decided_in_this_method": false}, "notes_on_the_results": {"notes": ["By Löwdin's projections, In's p orbital along the axis of Vzz holds 0.37 electrons, and the two across it 0.24 each on average. These counts move charge from anions to cations, so they compare only between sites with like neighbours, and to about 0.03 electron. In our tests an imbalance of under 0.2 electron followed the gradient poorly.", "At Zr1, Zr2, Zr3, S1, S2, S3 and S4, a coarser mesh of k-points may change the gradient by up to a quarter, or by 0.04 × 10²¹ V/m² where it is small.", "The remaining notes are on the crystal's structure and ground state.", "The magnetic order is undecided, since the lowest states are too close to rank with confidence."]}, "run_times": {"this_property": ["r²SCAN single point with electric field gradients, 2 runs (14 atoms): 15 s (360 k-points) and 27 s (648 k-points) on 16 vCPUs (AMD EPYC).", "r²SCAN single point (14 atoms, 360 k-points): 21 s on 16 vCPUs (AMD EPYC).", "Together these used 17 vCPU-minutes."]}}